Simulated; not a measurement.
{"formula": "BaMg2As2", "space_group": "P-3m1", "property": "Seebeck coefficient against doping and temperature", "of": {"carriers": "electrons"}, "method": {"name": "Boltzmann equation at a constant relaxation time, on HSE06's bands with spin–orbit coupling, as our own script fitted them to its levels and r²SCAN's", "program": "The DFT code and BoltzTraP2 26.3.1"}, "notes": ["BoltzTraP2 interpolated the bands from 313 k-points that symmetry leaves distinct, and misses further points near the edges by about 2 meV.", "Each mass is that of one parabolic band with as many electrons and the same conductivity or Seebeck coefficient.", "The values without an axis are for grains of all orientations side by side.", "While one sign of carrier conducts, the coefficient depends on how the relaxation time changes with energy, and not on its length. The second set of values has scattering in proportion to the density of states, which in doped crystals missed measurements by more, nearly always falling short, and sometimes had the wrong sign.", "The highest power factor is sought among the dopings of 10¹⁷ to 10²¹ per cm³ that give the coefficient the carriers' own sign, and leave the Fermi level within 0.5 eV of the gap.", "Doping only moves the Fermi level in the static crystal's bands, which is crude at 10²¹ per cm³. Phonon drag and polarons are left out, and whether the crystal can be so doped or so heated isn't calculated.", "The remaining notes are on the crystal's structure and ground state.", "The gap in r²SCAN+rVV10 is typically 20 to 30% too narrow, by our tests."], "caution": "Some of these results are doubtful; see the notes after them.", "values": {"net_doping_per_cm3": [1e+18, 1e+19, 1e+20, 1e+21], "seebeck_coefficient_microvolt_per_K": {"300 K": [-517, -321, -142, -38], "600 K": [-609, -411, -220, -73], "900 K": [-662, -464, -270, -102]}, "seebeck_coefficient_with_scattering_by_density_of_states_microvolt_per_K": {"300 K": [-465, -271, -102, -17], "600 K": [-556, -358, -171, -43], "900 K": [-608, -411, -218, -69]}, "seebeck_coefficient_by_axis_microvolt_per_K": {"a": {"300 K": [-517, -321, -142, -40], "600 K": [-610, -412, -221, -75], "900 K": [-664, -466, -272, -105]}, "c": {"300 K": [-514, -318, -138, -12], "600 K": [-596, -398, -205, -30], "900 K": [-634, -436, -240, -50]}}, "conductivity_over_relaxation_time_1e18_per_ohm_m_s": {"300 K": [0.074, 0.74, 7.2, 61], "600 K": [0.07, 0.7, 6.9, 59], "900 K": [0.066, 0.66, 6.5, 57]}, "conductivity_over_relaxation_time_by_axis_1e18_per_ohm_m_s": {"a": {"300 K": [0.1, 1.0, 9.9, 85], "600 K": [0.096, 0.96, 9.5, 83], "900 K": [0.091, 0.91, 9.0, 81]}, "c": {"300 K": [0.019, 0.19, 1.9, 12], "600 K": [0.017, 0.17, 1.7, 10], "900 K": [0.015, 0.15, 1.4, 9.1]}}, "undoped_seebeck_coefficient_microvolt_per_K": {"900 K": -270}, "undoped_seebeck_coefficient_with_scattering_by_density_of_states_microvolt_per_K": {"900 K": -154}, "undoped_seebeck_coefficient_by_axis_microvolt_per_K": {"a": {"900 K": -405}, "c": {"900 K": 449}}, "undoped_conductivity_over_relaxation_time_1e18_per_ohm_m_s": {"900 K": 0.00065}, "undoped_conductivity_over_relaxation_time_by_axis_1e18_per_ohm_m_s": {"a": {"900 K": 0.00082}, "c": {"900 K": 0.00031}}, "undoped_carriers_of_each_sign_per_cm3": {"900 K": 6200000000000000.0}, "fermi_level_above_the_conduction_band_bottom_eV": {"300 K": [-0.09, -0.03, 0.05, 0.27], "600 K": [-0.24, -0.12, 0.02, 0.26], "900 K": [-0.41, -0.23, -0.04, 0.25]}, "conductivity_mass_in_electron_masses": {"300 K": [0.38, 0.38, 0.39, 0.46], "600 K": [0.4, 0.4, 0.41, 0.48], "900 K": [0.43, 0.43, 0.44, 0.5]}, "seebeck_mass_in_electron_masses": {"300 K": [1.2, 1.2, 1.2, 1.3], "600 K": [1.2, 1.2, 1.2, 1.2], "900 K": [1.2, 1.2, 1.2, 1.2]}, "highest_power_factor_over_relaxation_time_1e10_W_per_m_K2_s": {"300 K": 14, "600 K": 39, "900 K": 65}, "doping_at_that_power_factor_per_cm3": {"300 K": 1e+20, "600 K": 3e+20, "900 K": 5e+20}, "seebeck_coefficient_at_that_power_factor_microvolt_per_K": {"300 K": -134, "600 K": -139, "900 K": -149}, "gap_of_these_bands_eV": 1.57}, "structure": {"cell": {"a": 4.47, "c": 7.724}, "sites": [["Ba", "1a", 0, 0, 0], ["Mg", "2d", "1/3", "2/3", 0.3772], ["As", "2d", "1/3", "2/3", 0.7265]], "relaxed_in": "r²SCAN+rVV10", "starting_structure": "a calculated one from the Materials Project"}, "ground_state": {"method": "r²SCAN+rVV10", "program": "dft", "energy_above_hull_meV_per_atom": 0, "magnetic_order": "none"}, "notes_on_the_results": {"notes": ["The bands are r²SCAN's, corrected by a fit to HSE06's own levels at 43 k-points. Near the edges the fit misses a point that is left out of it by about 2 meV, on average.", "The bands have a gap of 1.57 eV, against a gap of 1.35 eV in r²SCAN with spin–orbit coupling.", "Within 0.3 eV of their bottom, the conduction bands have minima at M (3 valleys). Valleys with a barrier of under 15 meV between them count as one.", "The undoped values hang on the gap, and the coefficient above all on the assumption that electrons and holes have the same relaxation time. At 900 K they hold only for a perfect crystal, since a real one's defects can outnumber so few carriers. At 300 and 600 K the gap is too wide for the sums to give them."], "on_the_method": {"known_error": "In our only tests with gaps over 1 eV in r²SCAN, on three oxides and TiCoSb, whose gaps reach 2.2 eV, it fell short of all 14 measured coefficients, typically by a third."}}, "run_times": {"this_property": ["r²SCAN single point, 2 runs (5 atoms): 5 s (75 k-points) and 10 s (375 k-points) on 4 vCPUs (AMD EPYC).", "r²SCAN single point with band energies, 3 runs (5 atoms, 75 k-points): from 6 s (bands at 12 k-points) to 11 s (bands at 68 k-points) on 4 vCPUs (AMD EPYC), summing to 26 s.", "r²SCAN+SOC single point with band energies, 2 runs (5 atoms, 75 k-points): 10 s (bands at 12 k-points) and 18 s (bands at 44 k-points) on 4 vCPUs (AMD EPYC).", "r²SCAN+SOC single point with band energies, 2 runs (5 atoms, 75 k-points): 16 s (bands at 147 k-points) and 17 s (bands at 162 k-points) on 16 vCPUs (AMD EPYC).", "Gaussian-process model of a hybrid's correction to the bands, 3 runs: 1 to 2 s each on 4 vCPUs (Intel Xeon), summing to 5 s.", "HSE06+SOC single point with band energies, 2 runs (5 atoms, 75 k-points, light settings): 66 s (bands at 18 k-points) and 80 s (bands at 13 k-points) on 16 vCPUs (AMD EPYC).", "BoltzTraP2, band interpolation and Boltzmann transport (5 atoms, 7 bands, 313 irreducible k-points): 6 s on 4 vCPUs (Intel Xeon).", "BoltzTraP2, band interpolation and search for valleys (5 atoms, 7 bands, 313 irreducible k-points): 4 s on 4 vCPUs (Intel Xeon).", "Together these used 53 vCPU-minutes."]}}